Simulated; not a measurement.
{"formula": "Zr5Al3", "space_group": "I4/mcm", "property": "barrier to an atom's migration", "of": {"atom": "Zr", "mechanism": "interstitial", "path": "the easiest"}, "method": {"name": "a search for hops in the learned potential PET-OMat, which gave no path to be calculated in r²SCAN", "program": "UPET 0.3.1 and ASE 3.30", "known_error": "For self-interstitials in our tests, plain r²SCAN was within 0.06 eV of the measured barrier in four pure metals, and 0.8 eV above it in platinum."}, "notes": ["Within one search, any second potential only recalculates the energies, with no atom moved, and its figures aren't given here.", "The remaining notes are on the crystal's structure and ground state.", "r²SCAN can give a metal moments that are too large, or that the real one lacks, and can choose the wrong order."], "caution": "The crystal's structure or ground state is in some doubt; see the notes after the results.", "structure": {"cell": {"a": 11.117, "c": 5.369}, "sites": [["Zr", "4b", 0, 0.5, 0.25], ["Zr", "16k", 0.0783, 0.2193, 0], ["Al", "4a", 0, 0, 0.25], ["Al", "8h", 0.1636, 0.6636, 0]], "relaxed_in": "r²SCAN", "starting_structure": "a calculated one from the Materials Project"}, "values": {"barrier_eV": null}, "ground_state": {"method": "r²SCAN", "program": "dft", "energy_above_hull_meV_per_atom": 23, "magnetic_order": "ferromagnetic", "kind_of_order_is_decided_in_this_method": false}, "notes_on_the_results": {"notes": ["No barrier is given, since in the learned potential PET-OMat the atoms round the interstitial rearrange too far for it to be followed from site to site, which can be a sign that the crystal itself is unstable. That rests on structures that the potential relaxed and DFT didn't.", "The remaining notes are on the crystal's structure and ground state.", "Learned potentials relaxed some other structures of this formula and put them higher, and DFT didn't calculate them, so one may still be lower.", "The magnetic order is undecided, since the lowest states are too close to rank with confidence."]}, "run_times": {"this_property": ["The learned potential PET-OMat, relaxations and nudged elastic bands for an interstitial's hops, unfinished (49 atoms): 58 s on 16 vCPUs (Intel Xeon)."]}}